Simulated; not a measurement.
{"formula": "Ta2NbW3Mo6", "space_group": "Immm", "property": "orbital make-up of the electronic states", "method": {"name": "r²SCAN, with Löwdin's projections of the states", "program": "our DFT code", "known_error": "In our tests on 61 crystals, our DFT code and VASP agreed within 0.05 eV on a centre and 1 point on a share nine times in ten, but another choice of orbitals often changes a share by 10 to 60% of itself, and typically moves a centre by 0.1 eV, or by 0.3 for an early metal's d and 0.7 for a metal's p."}, "notes": ["Our DFT code projects the states on free atoms' orbitals, made orthogonal by Löwdin's method, and our own script averages over energy, so counts and shares are approximate.", "A shell's centre is the mean energy of the middle 80% of its filled states, over all its element's atoms, and its marks are the means around their 10% and 90% points. Its count includes its share of the bonds, so a formally empty shell has one too.", "Energies are from the Fermi level, and states are counted down to −17 eV. A shell may have gaps between its marks, so its centre is a mean and needn't be a level. Weight in a distant band can pull a mark far out, and the centre too.", "Densities of states are of both spins, and are converged to about 5%, except beside narrow peaks and in dips. Those at the Fermi level are averaged over about 0.1 eV, so beside a steep edge they take in its tail.", "The rest of the states lies in shells that aren't named, such as most elements' outer s, or in no orbital, as between the atoms. Most metals' empty p shells aren't projected on, so their neighbours' counts and shares take in part of that weight.", "These states are calculated without spin–orbit coupling, which would split Ta 5d and W 5d."], "structure": {"cell": {"a": 4.505, "b": 6.377, "c": 13.514}, "sites": [["Ta", "4i", 0, 0, 0.3335], ["Nb", "2a", 0, 0, 0], ["W", "2d", 0.5, 0, 0.5], ["W", "4j", 0.5, 0, 0.1675], ["Mo", "4h", 0, 0.2506, 0.5], ["Mo", "8l", 0, 0.2497, 0.1665]], "relaxed_in": "r²SCAN", "starting_structure": "a calculated one from the Alexandria database"}, "values": {"filled_shells": {"Ta 5d": {"electrons_per_atom": 3.9, "centre_eV": -2.47, "lower_mark_eV": -4.6, "upper_mark_eV": -0.8}, "Nb 4d": {"electrons_per_atom": 4.2, "centre_eV": -2.45, "lower_mark_eV": -4.5, "upper_mark_eV": -0.8}, "W 5d": {"electrons_per_atom": 4.8, "centre_eV": -2.67, "lower_mark_eV": -4.4, "upper_mark_eV": -1.0}, "Mo 4d": {"electrons_per_atom": 5.3, "centre_eV": -2.49, "lower_mark_eV": -4.5, "upper_mark_eV": -0.8}}, "states_at_the_fermi_level_per_eV_per_atom": 0.47, "mean_states_per_eV_per_atom_in_ranges_from_the_fermi_level": {"−1.5 to 0 eV": 1.0, "−0.3 to 0 eV": 0.48, "0 to 0.3 eV": 0.41, "0 to 1.5 eV": 0.53}, "shares_at_the_fermi_level_percent": {"Mo 4d": 51, "W 5d": 18, "Ta 5d": 8, "Nb 4d": 4, "the rest": 19}, "states_at_the_fermi_level_per_eV_per_atom_of_its_element": {"Ta 5d": 0.24, "Nb 4d": 0.25, "W 5d": 0.33, "Mo 4d": 0.48}}, "ground_state": {"method": "r²SCAN", "program": "our DFT code", "energy_above_hull_meV_per_atom": 3, "magnetic_order": "none"}, "notes_on_the_results": {"notes": ["Within 1.5 eV of the Fermi level the density of states, per eV and atom and averaged over about 0.1 eV, is highest (1.69) at −1.30 eV. It stays above half of that from −2.98 to −0.68 eV, which reaches beyond those 1.5 eV. Within 1.5 eV of the Fermi level it is lowest (0.34) at +0.75 eV."]}, "run_times": {"this_property": ["Our DFT code, r²SCAN single point with density of states (12 atoms, 8×8×8 k-mesh, 15×15×15 k-mesh for the density of states): 46 s on 16 vCPUs (AMD EPYC)."]}}